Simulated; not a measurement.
{"formula": "KMg4Bi3", "space_group": "P4/mmm", "property": "spin–orbit splittings at the band edges", "method": {"name": "r²SCAN with spin–orbit coupling", "program": "dft", "known_error": "In our tests on 11 semiconductors with no atom heavier than tellurium, r²SCAN's split-off energies were typically 5% under the measured ones (in Carrier and Wei, arXiv:cond-mat/0403409), while its gaps are usually too narrow, and its spin splittings have had only one test against measurement (Sakano et al., arXiv:1205.3005)."}, "notes": ["The bands, and so the gap, were made self-consistent with spin–orbit coupling, with no atom moved.", "The crystal has an inversion, which with time reversal keeps every level twofold, so no band's spins are split.", "The remaining notes are on the crystal's structure and ground state.", "The ground state's two gaps alone don't show whether spin–orbit coupling has inverted the bands.", "Without spin–orbit coupling, the gap in r²SCAN+rVV10 of a compound of Pb, Bi or Po can be far wider than the real one, as it is in PbTe and Bi₂Te₃.", "With spin–orbit coupling a gap in r²SCAN+rVV10 is usually too narrow, unless the bands are inverted, so it needn't be nearer the real one than the gap without."], "caution": "Some of these results are doubtful; see the notes after them.", "values": {"r²SCAN_gap_without_the_coupling_eV": 0.7, "r²SCAN_gap_with_the_coupling_eV": 0.26, "valence_top_at": "Γ", "conduction_bottom_at": "M", "valence_spin_splitting_meV": 0, "valence_spin_splitting_coefficient_α_eV_Å": 0, "conduction_spin_splitting_meV": 0, "conduction_spin_splitting_coefficient_α_eV_Å": 0}, "structure": {"cell": {"a": 4.75, "c": 11.156}, "sites": [["K", "1a", 0, 0, 0], ["Mg", "4i", 0, 0.5, 0.3318], ["Bi", "1b", 0, 0, 0.5], ["Bi", "2h", 0.5, 0.5, 0.1837]], "relaxed_in": "r²SCAN+rVV10", "starting_structure": "a calculated one from the Open Quantum Materials Database"}, "ground_state": {"method": "r²SCAN+rVV10", "program": "dft", "energy_above_hull_meV_per_atom": 0, "magnetic_order": "none"}, "notes_on_the_results": {"notes": ["In so narrow a gap the coupling may have inverted the bands, which this calculation doesn't check.", "Without the coupling, neither edge is a threefold level that lies clear of the other bands, so no split-off energy is given."]}, "run_times": {"this_property": ["r²SCAN single point, 2 runs (8 atoms): 7 s (32 k-points) and 18 s (144 k-points) on 4 vCPUs (Intel Xeon).", "r²SCAN single point with band energies, 2 runs (8 atoms, 100 k-points): 11 s (bands at 20 k-points) and 21 s (bands at 69 k-points) on 4 vCPUs (Intel Xeon).", "r²SCAN+SOC single point with band energies (8 atoms, 64 k-points, with a search for the band edges over many further k-points): 19 s on 16 vCPUs (Intel Xeon).", "Together these used 8.9 vCPU-minutes."]}}